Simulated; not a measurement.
{"formula": "La2Ir3AgGe4", "space_group": "P-4m2", "property": "relaxed structure and formation energy", "method": {"name": "r²SCAN", "program": "dft", "known_error": "On alloys and other crystals with few anions or none in our tests, it missed measured formation enthalpies by 0.05 eV per atom and volumes by 1.5% on average. Its competing phases and elements may have used any of our builds. Put on one zero, their energies agreed within 0.13 meV per atom in nine of ten, but about one magnetic run in fifty ended in another state."}, "notes": ["A learned potential took the relaxation's first steps, and DFT finished it. No distortion of lower symmetry was looked for, except any that an order of spins or orbitals brings, so the crystal may be unstable against one.", "The values with spin–orbit coupling rest on a further run, with no atom moved. All the others leave it out.", "The hull is built from a list of measured and predicted phases of these elements, in the same method. Most of those were relaxed by a learned potential and then loosely by DFT, which in a few left the potential's cell as it was.", "In our tests the cohesive energies of 22 transition metals missed by 0.4 eV per atom on average, and a compound carries its elements' errors in proportion.", "The states at the Fermi level are averaged over about 0.1 eV.", "A label such as Ir1 counts that element's sites, in the structure's order.", "The formation energy is relative to double hcp La, fcc Ir, fcc Ag and diamond Ge.", "Our list of phases has no other structure of this formula, so none was compared."], "values": {"formation_energy_eV_per_atom": -0.731, "energy_above_hull_meV_per_atom": 61, "cohesive_energy_eV_per_atom": 5.49, "band_gap_eV": 0.0, "states_at_fermi_level_per_eV_per_atom": 0.47, "unenhanced_sommerfeld_coefficient_mJ_per_K2_per_mol_of_atoms": 1.1, "density_g_per_cm3": 10.78, "volume_Å3_per_atom": 19.3, "magnetic_order": "none", "formation_energy_with_spin_orbit_eV_per_atom": -0.727, "band_gap_with_spin_orbit_eV": 0.0, "states_at_fermi_level_with_spin_orbit_per_eV_per_atom": 0.49, "dimensions_of_bonding": 3, "is_polar": false, "nearest_neighbours_Å": {"Ir–Ge": 2.44, "Ag–Ge": 2.59, "La–Ge": 3.26}, "neighbours": {"La": "8 Ge (4 at 3.26 and 4 at 3.33 Å), 6 Ir (4 at 3.31 and 2 at 3.42 Å) and 2 Ag at 3.42 Å", "Ir1": "4 Ge at 2.59 Å, 4 Ag at 3.09 Å and 4 La at 3.42 Å", "Ir2": "5 Ge (1 at 2.44 and 4 at 2.51 Å) and 4 La at 3.31 Å", "Ag": "4 Ge at 2.59 Å, 4 Ir at 3.09 Å and 4 La at 3.42 Å", "Ge1 and Ge2": "4 Ir at 2.51 Å, 4 Ge at 3.09 Å and 4 La at 3.26 Å", "Ge3": "3 Ir (1 at 2.44 and 2 at 2.59 Å), 2 Ag at 2.59 Å and 4 La at 3.33 Å"}, "shortest_distances_of_other_pairs_Å": {"Ir–Ir": 3.95}, "lowest_mixture_of_other_formulas": [{"formula": "LaIr2Ge2", "space_group": "P4/nmm", "share_of_atoms": 0.5, "formation_energy_eV_per_atom": -0.869, "structure_is_from": "the Materials Project"}, {"formula": "LaIrGe2", "space_group": "Cmcm", "share_of_atoms": 0.4, "formation_energy_eV_per_atom": -0.896, "structure_is_by_analogy": true}, {"formula": "Ag", "share_of_atoms": 0.1}], "energy_above_that_mixture_meV_per_atom": 61}, "structure": {"cell": {"a": 4.372, "c": 10.099}, "sites": [["La", "2g", 0, 0.5, 0.2603], ["Ir", "1a", 0, 0, 0], ["Ir", "2g", 0, 0.5, 0.6214], ["Ag", "1b", 0.5, 0.5, 0], ["Ge", "1c", 0.5, 0.5, 0.5], ["Ge", "1d", 0, 0, 0.5], ["Ge", "2g", 0, 0.5, 0.863]], "relaxed_in": "r²SCAN", "before_relaxation": {"source": "a calculated one from the Alexandria database", "space_group": "P-4m2", "cell": {"a": 4.391, "c": 10.195}, "sites": [["La", "2g", 0, 0.5, 0.2616], ["Ir", "1a", 0, 0, 0], ["Ir", "2g", 0, 0.5, 0.6224], ["Ag", "1b", 0.5, 0.5, 0], ["Ge", "1c", 0.5, 0.5, 0.5], ["Ge", "1d", 0, 0, 0.5], ["Ge", "2g", 0, 0.5, 0.8633]]}}, "notes_on_the_results": {"notes": ["No lower state came from starting with parallel or opposed spins."]}, "run_times": {"relaxation_and_ground_state": ["The learned potential PET-MAD, first guess at the structure, which DFT may not use (10 atoms): 14 s on 4 vCPUs (Intel Xeon).", "r²SCAN single point, 9 runs (10 atoms): from 11 s (196 k-points, light settings) to 32 s (486 k-points) on 4 vCPUs (AMD EPYC), summing to 2.9 min.", "r²SCAN single point, 3 runs (20 atoms, spin-polarised, light settings): from 16 s (98 k-points) to 31 s (128 k-points) on 16 vCPUs (AMD EPYC), summing to 69 s.", "r²SCAN relaxation (10 atoms, 196 k-points, 6 steps): 33 s on 4 vCPUs (AMD EPYC).", "r²SCAN single point with band energies (10 atoms, 256 k-points, bands at 126 k-points): 15 s on 16 vCPUs (AMD EPYC).", "r²SCAN single point with density of states (10 atoms, 147 k-points, 1,176-point k-mesh for the density of states): 13 s on 16 vCPUs (AMD EPYC).", "r²SCAN+SOC single point with density of states (10 atoms, 147 k-points, 1,176-point k-mesh for the density of states): 42 s on 16 vCPUs (AMD EPYC).", "Together these used 52 vCPU-minutes."]}}